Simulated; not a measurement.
{"molecule": "AsEt3", "what": "The cross section and rate for the ionisation of triethylarsine by electrons, with its polarisability, in the gas", "formula": "C6H15As", "ligands": {"Et": "ethyl"}, "about": "Each species is calculated as one molecule in vacuum, in its lowest form found. Molecules are chosen to fill series, and some have never been made.", "series": ["The ions of MEt3, in the gas", "The ions of AsX3, in the gas", "The ions of AsH₃₋ₙEtₙ, in the gas", "The ions of AsEtₙ, in the gas"], "method": {"structure": "The lowest form found of the neutral, a singlet, from starts that the learned potential OrbMol-v2 proposed. It was relaxed in ωB97X-D3(BJ), in PySCF.", "cross_section": "The binary-encounter-Bethe (BEB) model of Kim and Rudd (Phys. Rev. A 50, 3954), a formula with no fitted constant, on the binding and kinetic energies of Hartree–Fock orbitals from PySCF 2.15.1. Those are in def2-TZVP. The level with the largest share (96%) of the orbital that ωB97X-D3(BJ)'s ion lacks is moved to ωB97M-V's vertical ionisation energy, as is any that lies above that, and the others keep Hartree–Fock's energies, which are often too deep. The rates depend strongly on those levels, so they're rougher than the peak. It's the total over all the ions that a collision gives, but leaves out excitation followed by autoionisation. Orbitals of like energies are listed together. Atoms beyond Ne have that basis uncontracted, and SBKJC core potentials, after Huo and Kim (Chem. Phys. Lett. 319, 576). Ionisation from those cores is left out.", "on_G₀W₀'s_levels": "The same sum, on ωB97X-D3(BJ)'s orbitals in that basis, with their binding energies from PySCF's G₀W₀ (density-fitted, by analytic continuation), and with no level moved. Each estimates a band of the photoelectron spectrum, without spin–orbit coupling, though beyond about 20 eV a real band often breaks up into satellites. Levels that DFT puts deeper than 40 eV only keep DFT's energies, and are marked so. A level's make-up is Löwdin's, in the free atoms' orbitals.", "dipole_and_polarisability": "ωB97M-V without its VV10 term, in PySCF, with all electrons in x2c-TZVPPall and diffuse functions. The polarisability is the electronic part alone, from the dipole in small static fields."}, "checks_against_measurements": ["On 13 measured peak cross sections of main-group molecules (etchants, CO2 and halides of Si, Ga, Ge and Sn), BEB on Hartree–Fock's levels is off by a mean of 1.54 Å² (20.6%), and it misses the limits that were set beforehand (20% in values, 50% in their differences, and 85% of those with the right sign). Its mean signed error is -9.8%, and its largest is 3.71 Å². Its differences between related molecules are 38% off, and 10 of the 11 that are clearly not zero have the right sign. On those 13, BEB on G₀W₀'s levels is off by 22.7%, and misses the limits too. On 7 more (alcohols, oxides of nitrogen and C2H2), which are too few to judge, the two are off by 12.5% and 20.6%, or 16.1% and 19.5% with a rough value for SiMe4.", "The rates, and the cross sections away from the peak, aren't checked.", "On 240 measured photoelectron bands up to 20 eV, of 50 small closed-shell molecules with no metal (matched in order), G₀W₀ is off by a mean of 0.24 eV (1.6%) and at most 1.0 eV, which passes the limit of 3% that was set beforehand. On 58 measured first bands of closed shells, many with heavy atoms, G₀W₀ is off by a mean of 0.15 eV (1.3%) and at most 0.5 eV, which passes the limit of 3% that was set beforehand. Radicals' aren't checked.", "On 16 measured polarisabilities (of hydrides, halides, three metallocenes and OsO4), ωB97M-V is off by a mean of 0.31 Å³ (3.6%), which passes the limit of 6% that was set beforehand, as do its trends. It had no case like this one, so this counts as unchecked."], "vertical_ionisation_energy_eV": {"ωB97M-V": 8.29, "PBE0-D3(BJ)": 8.18, "r²SCAN-D4": 8.17, "B2GP-PLYP-D3(BJ)": 8.28, "CCSD(T)": 8.37}, "Hartree–Fock_orbitals_[binding_eV,kinetic_eV,electrons]": [[8.7, 19.0, 2, "moved to the ionisation energy"], [10.9, 29.1, 4], [13.2, 28.5, 4], [13.7, 27.6, 2], [14.0, 30.9, 6], [14.8, 27.5, 2], [15.8, 24.7, 4], [16.5, 23.9, 6], [19.2, 21.4, 2], [22.5, 33.5, 4], [23.9, 28.8, 2], [27.5, 34.7, 4], [28.5, 29.8, 2], [305.3, 435.9, 12]], "BEB_cross_section_Å²": {"10 eV": 0.487, "12 eV": 1.27, "15 eV": 3.12, "20 eV": 7.7, "30 eV": 14.4, "50 eV": 19.7, "70 eV": 20.7, "100 eV": 19.9, "200 eV": 15.4, "500 eV": 8.89, "1000 eV": 5.35}, "its_peak": {"eV": 70, "Å²": 20.7}, "BEB_rate_coefficient_for_Maxwellian_electrons_m³_per_s": {"kT = 2 eV": {"value": 7.1e-16, "with_the_methods'_highest_and_lowest_ionisation_energies": [6.8e-16, 7.5e-16]}, "kT = 3 eV": {"value": 4.8e-15, "with_the_methods'_highest_and_lowest_ionisation_energies": [4.7e-15, 5e-15]}, "kT = 5 eV": {"value": 2.9e-14, "with_the_methods'_highest_and_lowest_ionisation_energies": [2.9e-14, 3e-14]}, "kT = 10 eV": {"value": 1.5e-13, "with_the_methods'_highest_and_lowest_ionisation_energies": [1.5e-13, 1.5e-13]}}, "on_G₀W₀'s_levels": {"G₀W₀_levels_[binding_eV,kinetic_eV,electrons,make-up]": [[8.5, 20.1, 2, "61% As 4p"], [10.3, 29.8, 4, "58% C 2p, 23% As 4p"], [12.4, 29.1, 4, "52% C 2p, 45% H 1s"], [12.9, 27.8, 2, "54% C 2p, 44% H 1s"], [13.0, 31.5, 6, "71% C 2p, 25% H 1s"], [13.9, 28.3, 2, "61% C 2p, 31% H 1s"], [14.8, 25.1, 4, "66% C 2p, 26% H 1s"], [15.3, 24.3, 6, "65% C 2p, 29% H 1s"], [17.4, 23.0, 2, "43% C 2p, 26% As 4s"], [20.1, 34.3, 4, "39% C 2s, 36% H 1s"], [21.1, 29.1, 2, "33% C 2s, 26% H 1s"], [24.0, 35.5, 4, "60% C 2s, 28% H 1s"], [24.6, 29.4, 2, "55% C 2s, 24% H 1s"], [279.4, 435.5, 12, "99% C 1s", "DFT's"]], "BEB_cross_section_Å²": {"10 eV": 0.398, "12 eV": 1.34, "15 eV": 3.78, "20 eV": 9.13, "30 eV": 16.6, "50 eV": 22.2, "70 eV": 23.0, "100 eV": 21.9, "200 eV": 16.9, "500 eV": 9.66, "1000 eV": 5.8}, "its_peak": {"eV": 68, "Å²": 23.0}, "BEB_rate_coefficient_for_Maxwellian_electrons_m³_per_s": {"kT = 2 eV": 7.6e-16, "kT = 3 eV": 5.5e-15, "kT = 5 eV": 3.4e-14, "kT = 10 eV": 1.7e-13}, "agreement": "Its first level, at 8.48 eV, is 2% above ωB97M-V's vertical ionisation energy. Its peak is 11% above that on Hartree–Fock's levels, and its rate at kT = 3 eV is 14% above theirs."}, "in_ωB97M-V": {"dipole_moment_D": 1.02, "mean_polarisability_Å³": 16.5}, "atoms_in_ωB97X-D3(BJ)_Å": "As 0.000 0.000 0.000; C 1.725 -0.843 -2.190; C 1.212 -1.306 -0.827; H 0.900 -0.708 -2.907; H 2.425 -1.573 -2.628; H 2.252 0.121 -2.110; H 0.687 -2.273 -0.905; H 2.054 -1.450 -0.131; C 0.638 -1.034 2.647; C -0.463 -1.057 1.589; H 1.576 -1.468 2.264; H 0.353 -1.609 3.543; H 0.861 -0.003 2.967; H -1.394 -0.633 1.998; H -0.690 -2.089 1.272; C -2.822 0.366 -0.620; C -1.595 -0.430 -1.062; H -3.091 0.145 0.426; H -3.701 0.135 -1.242; H -2.638 1.451 -0.689; H -1.779 -1.515 -0.998; H -1.353 -0.205 -2.113", "run_times": ["ωB97X-D3(BJ) relaxations of a neutral species, with its vibrations, and its single points in four functionals and with spin–orbit coupling, and its ions at that structure, its Hartree–Fock orbitals and its dipole in small fields, in PySCF (22 atoms): 638 s on 8 vCPUs (Intel Xeon).", "ωB97X-D3(BJ) single points of a neutral and its cation, with the neutral's Hartree–Fock orbitals and G0W0 levels, in PySCF (22 atoms): 109 s on 8 vCPUs (AMD EPYC)."]}